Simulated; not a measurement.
{"formula": "K2PdCl4", "space_group": "P4/mmm", "property": "effective masses", "method": {"name": "r²SCAN+rVV10 without spin–orbit coupling or phonons, as the bare bands' conductivity masses, averaged over each edge's carriers at 300 K", "program": "The DFT code and BoltzTraP2 26.3.1", "known_error": "We have no test on the edges of a gap that may lie between d levels, whose masses depend strongly on the functional."}, "notes": ["A carrier's mass is the harmonic mean over directions.", "The distance to the next band is the least at one k-point, among the states within 0.1 eV of the edge.", "The remaining notes are on the crystal's structure and ground state.", "In our tests on compounds of Rh, Ir, Pd, Pt or Au with oxygen or a halogen, the gap in r²SCAN+rVV10 was typically 30 to 50% narrower than HSE06's, which may itself be too wide."], "caution": "Some of these results are doubtful; see the notes after them.", "values": {"electron_mass_mₑ": 1.1, "electron_masses_by_direction_mₑ": {"in the ab plane": 0.74, "along c": 8.1}, "electron_density_of_states_mass_mₑ": 1.5, "effective_density_of_conduction_states_at_300_K_per_cm3": 4.8e+19, "conduction_bottom_at": "M", "distance_to_the_next_conduction_band_eV": 4.36, "hole_mass_mₑ": 2.9, "hole_masses_by_direction_mₑ": {"in the ab plane": 24, "along c": 1.1}, "hole_density_of_states_mass_mₑ": 6.1, "effective_density_of_valence_states_at_300_K_per_cm3": 3.8e+20, "valence_top_at": "A", "distance_to_the_next_valence_band_eV": 0.02}, "structure": {"cell": {"a": 7.002, "c": 4.008}, "sites": [["K", "2e", 0, 0.5, 0.5], ["Pd", "1a", 0, 0, 0], ["Cl", "4j", 0.2339, 0.2339, 0]], "relaxed_in": "r²SCAN+rVV10", "starting_structure": "a measured one from the Crystallography Open Database"}, "ground_state": {"method": "r²SCAN+rVV10", "program": "dft", "energy_above_hull_meV_per_atom": 0, "magnetic_order": "none"}, "notes_on_the_results": {"notes": ["The gap of these bands, 1.64 eV, is well under HSE06's with spin–orbit coupling, 3.05, so their edges may be other states than the real ones, or have other shapes."]}, "run_times": {"this_property": ["r²SCAN+rVV10 single point with band energies (7 atoms, 48 k-points, bands at 36 k-points): 7 s on 4 vCPUs (AMD EPYC).", "r²SCAN+rVV10 single point with band energies, 4 runs (7 atoms, 48 k-points): from 5 s (bands at 320 k-points) to 7 s (bands at 199 k-points) on 16 vCPUs (AMD EPYC), summing to 24 s.", "BoltzTraP2, band interpolation and Boltzmann transport (7 atoms, 5 bands, 382 irreducible k-points): 5 s on 4 vCPUs (AMD EPYC).", "Together these used 7.2 vCPU-minutes."]}}